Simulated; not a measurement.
{"formula": "Sc3Pt2CuIn3", "space_group": "P-62m", "property": "optical response and colour of a metal", "method": {"name": "r²SCAN", "program": "dft", "known_error": "In our tests on 21 metals, its reflectance near 633 nm missed the measured one by 4 percentage points in the median, but by 19 to 28 in copper, TiN and AuAl₂, and in an earlier test by 38 in VN."}, "notes": ["The spectrum is that of independent particles, without local fields or spin–orbit coupling. The free electrons' damping isn't calculated, but taken as 0.1 eV. The transitions between bands are smeared by 0.1 eV, and their lifetimes, which would smooth peaks and dips, are left out.", "A reflectance is a flat surface's at normal incidence, and the colour is that of its mirror reflection in daylight. They and ε are means over polarisations. The film is free-standing and has that mean ε, and the sunlight is AM1.5G. The sphere is far smaller than the wavelength, and a value for a range is a mean over photon energy. The dip is the lowest clear local minimum from 390 to 750 nm, and its place is only rough.", "The lowest plasmon is taken as the first energy at which ε₁ rises through zero with an ε₂ under 2, or under 5 if that zero is sharp. The strongest peak of energy loss can lie far higher. Over 8 eV ε₁ often grazes zero, so the plasmon can be many eV wide, and another zero could have counted. Its energy hasn't been tested against measurement."], "values": {"unscreened_plasma_energy_of_free_electrons_eV": 3.87, "least_unscreened_plasma_energy_over_polarisations_eV": 2.53, "polarisation_of_plasmon_and_onset": "along c", "lowest_plasmon_eV": 12.32, "interband_onset_eV": null, "reflectance_percent": {"450 nm": 47, "550 nm": 57, "633 nm": 57, "650 nm": 58}, "permittivity_at_633_nm": {"ε1": -0.05, "ε2": 23}, "dip_in_reflectance": {"wavelength_nm": 430, "reflectance_percent": 45}, "interband_ε2": {"0.5 eV": 23, "0.75 eV": 12, "1 eV": 23, "1.25 eV": 36, "1.5 eV": 37, "2 eV": 23, "3 eV": 14, "5 eV": 8.2}, "plasmonic_quality_−ε1/ε2_at_633_nm": 0.0, "colour_CIELAB": {"L*": 80, "a*": -2, "b*": 9, "C*": 9}, "sunlight_absorbed_by_an_opaque_piece_percent": 42, "daylight_through_a_10_nm_film_percent": 22, "width_of_hyperbolic_range_eV": 0.12, "absorption_of_a_small_sphere_in_water_um2_per_um3": {"400 to 700 nm": 16, "700 to 1350 nm": 3.7}, "mean_interband_ε2_from_800_to_2500_nm": 26}, "structure": {"cell": {"a": 7.584, "c": 3.4}, "sites": [["Sc", "3f", 0.4039, 0, 0], ["Pt", "2d", "1/3", "2/3", 0.5], ["Cu", "1a", 0, 0, 0], ["In", "3g", 0.7356, 0, 0.5]], "relaxed_in": "r²SCAN", "starting_structure": "a calculated one from the Open Quantum Materials Database"}, "ground_state": {"method": "r²SCAN", "program": "dft", "energy_above_hull_meV_per_atom": 0, "magnetic_order": "none"}, "notes_on_the_results": {"notes": ["The free electrons' plasma energy is 3.87 eV (2.5 across c and 5.7 along c). The plasmon is given for light polarised along c, where the crystal conducts best. That polarisation's ε₁ first rises through zero at 0.94 eV, but with an ε₂ of 17 that is too damped to count as a plasmon. The lowest zero that is sharp, or has little loss, is the plasmon at 12.32 eV.", "Up to 8 eV, the mean ε₂ of the transitions between bands has a local peak of 40 at 1.4 eV. For light polarised along c, the ε₂ of the transitions between bands is already over 1 at 0.3 eV, the lowest energy that is looked at, so no onset is given. A clear window, in which it stays under 1 just above the plasmon, is looked for only where the plasmon lies under 5 eV.", "At 633 nm, by axis, ε is 2.2 + 27i across c and −4.5 + 15i along c.", "The absorption of a small sphere of it in water has no strong, clear peak between 0.5 and 5 eV, but rises to 64 μm² per μm³ by 5 eV. The sphere's plasmon needs ε₁ near −3.5 and a small ε₂.", "From 0.75 eV to 0.87 eV the crystal is hyperbolic: ε₁ is negative for one polarisation and positive for another, and in both larger in size than ε₂. The loss matters least at 0.85 eV, where ε is 25 + 16i across c and −16 + 10i along c. Its lower end is set by the positive ε₁, and just beyond it ε is 18 + 18i across c. Its upper end is set by the negative ε₁, and just beyond it ε is −10 + 11i along c."]}, "run_times": {"this_property": ["r²SCAN single point with independent-particle optics (9 atoms, 468 k-points, 141 bands, k·p interpolation between the k-points): 2.0 min on 4 vCPUs (AMD EPYC)."]}}